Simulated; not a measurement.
{"material": "amorphous Y₀.₉Si₀.₁O₁.₅₅ on GaSb", "family": "amorphous insulators on silicon, germanium and other cubic channels", "design": {"channel": "GaSb", "host": "Y", "guest": "Si", "share": 0.1, "nitrogen": 0}, "what": "one cell of amorphous Y₀.₉Si₀.₁O₁.₅₅", "formula": "Y36O62Si4", "method": "Quenched from the melt with the learned potential PET-MAD, which also gave the vibrations, and relaxed with its cell in r²SCAN (our DFT code). The gap with vibrations is from one snapshot, so its difference from the gap at rest is noisy. A gap is at Γ. It passes over one filled level for every 20 anions, and up to as many empty ones that are spread over fewer than ten atoms. The optical permittivity is from r²SCAN in VASP.", "check_against_measurements": {"summary": "This method failed its check, against internal photoemission from one group on 12 channels and photoemission from seven groups on silicon. Between channels, a change in the insulator's conduction edge over the channel's valence edge was 0.68 eV off (root mean square), where 0.5 was allowed and predicting no change gives 0.70. A change of insulator was 0.69 eV off for electrons, against 0.64, and 0.87 for holes, against 0.92. Without silica, both were about twice as far off as predicting no change. Against internal photoemission, the conduction edges of insulators other than silica lay 0.5 eV too low on silicon, on average, and 0.5 eV too high on germanium. Barriers for holes were 0.7 eV too high on average, and Al₂O₃'s and HfO₂'s on silicon 0.9 to 2.3 eV too high. Nine of the alloy channels weren't compared, SiGe among them. The channel's gap, which the barrier for electrons subtracts, is unchecked, as are the density, the permittivity and the bonds.", "properties": {}}, "caveats": ["By our own rule, a cell is partly crystallised if its cations' strongest Bragg peak is over half a perfect crystal's. Glassy ones have 0.15 to 0.4 of it, and some lie between.", "The hybrid's gaps of these glasses can miss those of real films by about 2 eV either way. Silica's is 9.9 eV against a measured 8.9 (Afanas'ev and Stesmans, 2000)."], "quench_ps": 13.8, "partly_crystallised": false, "density_g_cm3": 4.839, "optical_permittivity_zz": 3.68, "gap_ev": {"r2scan": 4.085, "hse06": 5.083, "dielectric_dependent_pbe0": 6.014, "dielectric_dependent_pbe0_with_vibrations": 5.871}, "cations": {"Si": {"anions_around": 4.0, "median_bond_angstrom": 1.638}, "Y": {"anions_around": 6.583, "median_bond_angstrom": 2.291}}, "largest_force_left_ev_angstrom": 0.031, "structure_from_learned_potential": {"lattice_angstrom": [[11.5, 0.0, 0.0], [0.0, 11.5, 0.0], [0.0, 0.0, 11.5]], "sites_fractional": [["Y", 0.8173, 0.2858, 0.7578], ["O", 0.8674, 0.2711, 0.1064], ["Y", 0.5474, 0.4336, 0.3033], ["O", 0.5627, 0.3058, 0.4419], ["Y", 0.0279, 0.0528, 0.7691], ["O", 0.3672, 0.5668, 0.5566], ["O", 0.8781, 0.141, 0.6357], ["O", 0.18, 0.0853, 0.886], ["O", 0.4214, 0.9482, 0.7587], ["Y", 0.7816, 0.0935, 0.0094], ["Si", 0.9509, 0.2929, 0.9924], ["Y", 0.5246, 0.791, 0.7768], ["O", 0.1229, 0.8297, 0.9484], ["O", 0.1619, 0.5672, 0.9141], ["Y", 0.2871, 0.2123, 0.7743], ["O", 0.027, 0.7345, 0.2119], ["O", 0.1864, 0.6748, 0.4191], ["Y", 0.1485, 0.11, 0.084], ["Y", 0.6967, 0.1946, 0.5077], ["O", 0.5874, 0.5814, 0.461], ["O", 0.3591, 0.4262, 0.3502], ["O", 0.6667, 0.9513, 0.7671], ["Y", 0.2765, 0.9085, 0.8724], ["Y", 0.1987, 0.3319, 0.2857], ["Y", 0.0932, 0.8391, 0.3553], ["O", 0.7301, 0.4582, 0.7535], ["Y", 0.3154, 0.5367, 0.7593], ["Y", 0.5798, 0.8691, 0.1409], ["O", 0.4199, 0.9511, 0.2481], ["O", 0.13, 0.1614, 0.6628], ["O", 0.4547, 0.1971, 0.8762], ["O", 0.1529, 0.8985, 0.7111], ["O", 0.3246, 0.9874, 0.0529], ["O", 0.9159, 0.6122, 0.7305], ["Y", 0.8771, 0.9003, 0.5301], ["Si", 0.4948, 0.6267, 0.559], ["O", 0.7532, 0.764, 0.5233], ["Si", 0.7745, 0.8749, 0.8137], ["Y", 0.8823, 0.4112, 0.3247], ["Y", 0.0179, 0.2437, 0.5276], ["Y", 0.0404, 0.7512, 0.791], ["O", 0.2238, 0.2439, 0.453], ["Y", 0.2587, 0.7615, 0.5922], ["O", 0.4861, 0.5965, 0.2145], ["O", 0.6211, 0.048, 0.0956], ["Y", 0.4971, 0.6079, 0.0312], ["Y", 0.94, 0.0873, 0.2924], ["Y", 0.0387, 0.5841, 0.51], ["Y", 0.7526, 0.5973, 0.6178], ["O", 0.9061, 0.4096, 0.9228], ["O", 0.8539, 0.2372, 0.3946], ["O", 0.204, 0.3717, 0.8134], ["O", 0.0843, 0.2995, 0.0247], ["O", 0.2846, 0.9003, 0.4628], ["O", 0.2119, 0.5134, 0.1623], ["O", 0.2915, 0.7711, 0.1637], ["O", 0.8929, 0.9007, 0.3344], ["O", 0.4076, 0.4809, 0.9245], ["O", 0.2923, 0.2441, 0.1141], ["O", 0.9306, 0.1845, 0.8975], ["O", 0.3378, 0.7277, 0.7777], ["O", 0.079, 0.1954, 0.2435], ["Y", 0.8036, 0.5897, 0.8937], ["Y", 0.4629, 0.1613, 0.0644], ["O", 0.5536, 0.6075, 0.6875], ["Y", 0.4852, 0.9169, 0.4349], ["O", 0.4094, 0.3742, 0.701], ["O", 0.7291, 0.4785, 0.2386], ["Y", 0.3906, 0.3271, 0.5199], ["Y", 0.8992, 0.831, 0.108], ["O", 0.8518, 0.5497, 0.4516], ["O", 0.9366, 0.0282, 0.11], ["O", 0.4655, 0.7674, 0.5577], ["O", 0.9428, 0.6888, 0.9716], ["O", 0.8979, 0.8909, 0.7411], ["O", 0.5932, 0.8219, 0.3261], ["O", 0.7354, 0.7582, 0.1544], ["O", 0.5136, 0.7838, 0.9735], ["O", 0.0574, 0.4212, 0.3942], ["O", 0.805, 0.9149, 0.9452], ["Y", 0.1291, 0.6784, 0.064], ["Y", 0.7039, 0.3718, 0.0755], ["O", 0.6457, 0.5141, 0.9707], ["O", 0.0401, 0.0414, 0.4564], ["O", 0.0181, 0.7791, 0.5296], ["O", 0.547, 0.3128, 0.1495], ["Y", 0.2231, 0.0658, 0.5243], ["O", 0.6019, 0.0381, 0.5252], ["Y", 0.3124, 0.606, 0.2944], ["Y", 0.5375, 0.0853, 0.7139], ["Y", 0.0461, 0.47, 0.7866], ["Si", 0.3041, 0.914, 0.1758], ["O", 0.3779, 0.1482, 0.6124], ["O", 0.6959, 0.2532, 0.9232], ["O", 0.7252, 0.7416, 0.8029], ["O", 0.9623, 0.376, 0.6473], ["Y", 0.7232, 0.6941, 0.3417], ["O", 0.1808, 0.9653, 0.2241], ["O", 0.1448, 0.6042, 0.6728], ["Y", 0.5604, 0.3768, 0.8168], ["Y", 0.2452, 0.4074, 0.0051], ["O", 0.6456, 0.2449, 0.682]]}, "structure_after_r2scan": {"lattice_angstrom": [[11.73, 0.078, 0.072], [0.078, 11.333, -0.438], [0.072, -0.438, 11.129]], "sites_fractional": [["Y", 0.8195, 0.2828, 0.7515], ["O", 0.8645, 0.2755, 0.1086], ["Y", 0.5482, 0.422, 0.3001], ["O", 0.5667, 0.2723, 0.4083], ["Y", 0.0362, 0.0532, 0.745], ["O", 0.3599, 0.5807, 0.5505], ["O", 0.8821, 0.1244, 0.6267], ["O", 0.1854, 0.094, 0.8781], ["O", 0.427, 0.9609, 0.7729], ["Y", 0.7856, 0.0922, 0.9987], ["Si", 0.9507, 0.299, 0.995], ["Y", 0.5197, 0.7942, 0.7851], ["O", 0.1269, 0.8395, 0.9683], ["O", 0.1738, 0.5651, 0.9248], ["Y", 0.2915, 0.2009, 0.749], ["O", 0.0316, 0.7321, 0.2162], ["O", 0.1707, 0.6701, 0.4317], ["Y", 0.1484, 0.1098, 0.0815], ["Y", 0.7016, 0.1841, 0.4908], ["O", 0.5831, 0.5591, 0.4726], ["O", 0.3662, 0.4249, 0.3503], ["O", 0.6712, 0.9647, 0.7944], ["Y", 0.2724, 0.9129, 0.8761], ["Y", 0.1989, 0.349, 0.2827], ["Y", 0.0792, 0.8353, 0.3774], ["O", 0.7313, 0.4611, 0.7497], ["Y", 0.3103, 0.5366, 0.7591], ["Y", 0.6151, 0.8783, 0.1225], ["O", 0.3904, 0.9977, 0.294], ["O", 0.1495, 0.1422, 0.6336], ["O", 0.4535, 0.2107, 0.8659], ["O", 0.146, 0.8862, 0.7221], ["O", 0.3301, 0.9915, 0.0671], ["O", 0.9145, 0.609, 0.7236], ["Y", 0.8317, 0.9042, 0.5257], ["Si", 0.4909, 0.6215, 0.5684], ["O", 0.7267, 0.7562, 0.5103], ["Si", 0.7679, 0.8719, 0.8297], ["Y", 0.8861, 0.3997, 0.3129], ["Y", 0.0338, 0.2434, 0.518], ["Y", 0.0312, 0.757, 0.803], ["O", 0.23, 0.2553, 0.4437], ["Y", 0.2573, 0.7599, 0.6027], ["O", 0.5034, 0.6033, 0.2415], ["O", 0.6256, 0.0683, 0.0948], ["Y", 0.4885, 0.6121, 0.0488], ["Y", 0.9468, 0.083, 0.2876], ["Y", 0.0227, 0.5872, 0.5238], ["Y", 0.748, 0.5968, 0.6127], ["O", 0.8945, 0.4133, 0.9307], ["O", 0.8601, 0.2351, 0.3946], ["O", 0.205, 0.366, 0.8036], ["O", 0.0791, 0.3217, 0.0327], ["O", 0.2843, 0.8783, 0.4647], ["O", 0.24, 0.5258, 0.1684], ["O", 0.3115, 0.7821, 0.1798], ["O", 0.8766, 0.9089, 0.3297], ["O", 0.4068, 0.4882, 0.9212], ["O", 0.2879, 0.2459, 0.1123], ["O", 0.938, 0.1858, 0.893], ["O", 0.3381, 0.7349, 0.7882], ["O", 0.0777, 0.205, 0.2458], ["Y", 0.7951, 0.5964, 0.8972], ["Y", 0.4608, 0.1662, 0.0552], ["O", 0.5345, 0.5953, 0.7029], ["Y", 0.4872, 0.9232, 0.4502], ["O", 0.4067, 0.3701, 0.6843], ["O", 0.7253, 0.4705, 0.2412], ["Y", 0.4031, 0.3042, 0.5017], ["Y", 0.9026, 0.8219, 0.1191], ["O", 0.8475, 0.5362, 0.4548], ["O", 0.9386, 0.0227, 0.0984], ["O", 0.4782, 0.7666, 0.5688], ["O", 0.9479, 0.6842, 0.9658], ["O", 0.8919, 0.899, 0.7709], ["O", 0.5819, 0.838, 0.3062], ["O", 0.7408, 0.7326, 0.1462], ["O", 0.5199, 0.7817, 0.9825], ["O", 0.0523, 0.4203, 0.3994], ["O", 0.7743, 0.8917, 0.9761], ["Y", 0.1547, 0.6906, 0.0778], ["Y", 0.7022, 0.3755, 0.0611], ["O", 0.6375, 0.5207, 0.97], ["O", 0.0529, 0.0375, 0.4397], ["O", 0.9796, 0.7834, 0.5316], ["O", 0.5366, 0.3312, 0.1213], ["Y", 0.2391, 0.0625, 0.449], ["O", 0.6388, 0.0157, 0.5331], ["Y", 0.3243, 0.6149, 0.3237], ["Y", 0.5517, 0.0899, 0.7204], ["Y", 0.0457, 0.4752, 0.804], ["Si", 0.3068, 0.9288, 0.1957], ["O", 0.3996, 0.1196, 0.5733], ["O", 0.7007, 0.2417, 0.9072], ["O", 0.719, 0.7406, 0.7909], ["O", 0.9734, 0.3606, 0.6633], ["Y", 0.6842, 0.677, 0.3255], ["O", 0.1762, 0.9707, 0.236], ["O", 0.1402, 0.6092, 0.6855], ["Y", 0.557, 0.3933, 0.8023], ["Y", 0.2542, 0.4031, 0.0], ["O", 0.6448, 0.2505, 0.6657]]}, "run_times": ["r²SCAN and HSE06 on the channel's crystal in our DFT code (8 atoms): 64 s on 16 vCPUs (AMD EPYC).", "melt, quench and vibrations of the glass with PET-MAD, 6 runs (102 atoms): 940 to 2,115 s each on 4 vCPUs (AMD EPYC, Intel Xeon).", "r²SCAN relaxation of the glass in our DFT code, 6 runs (102 atoms): 167 to 469 s each on 16 vCPUs (AMD EPYC, Intel Xeon).", "levels of the glass in our DFT code, once with HSE06 and twice with dielectric-dependent PBE0, 6 runs (102 atoms): 212 to 444 s each on 16 vCPUs (AMD EPYC, Intel Xeon).", "melt and quench of the insulator on the channel with PET-MAD, 10 runs (253 atoms): 1,223 to 1,869 s each on 16 vCPUs (AMD EPYC).", "r²SCAN relaxation of the stack in our DFT code, 10 runs (253 atoms): 307 to 991 s each on 16 vCPUs (AMD EPYC, Intel Xeon)."]}